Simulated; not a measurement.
{"formula": "Cu2CdGeTeSe3", "space_group": "Cm", "property": "point defect", "of": {"defect": "N on Se's site", "site": ["Se", "2a", 0.8868, 0, 0.7536]}, "method": {"name": "HSE06 supercell at one k-point, with the atoms held where r²SCAN+rVV10 left them after a search in PBEsol, and corrected for its size", "program": "VASP 6.6.1, with our DFT code for the band gap and the permittivities, our DFT code for the step to the valence-band top, and pydefect 0.10.1 for the correction", "known_error": "Only two deep acceptors' levels were checked, which were 0.06 and 0.13 eV deeper than measured. Any check of this hybrid's levels against measurement, here or in the notes, used r²SCAN's step from the supercell's highest filled level to the valence-band top. None was repeated with the hybrid's own step, which is used here. That step is calculated in our DFT code, and is taken to be the same in VASP."}, "notes": ["Charges from +1 to −1 were calculated, in a supercell of 48 atoms whose images lie 10.8 Å apart. There, at one mean-value k-point, away from Γ, VASP relaxed eleven defect structures with PBEsol, and then, with r²SCAN+rVV10, the best at each charge that the defect held. A relaxation stops, often at its first step in the second functional, once it is predicted to gain under 4 meV more in the first or 8 meV in the second, and that gain is counted. One that runs out of steps may have up to 50 meV left. The size correction (after Kumagai and Oba) uses a static permittivity of 12.7 to 13.5 by axis, from our DFT code's perturbation theory with r²SCAN. That functional gives this crystal a direct gap of only 0.16 eV, so the permittivity is a rough one, from a coarse k-mesh that avoids the points of high symmetry. Of two sites it is on the one that is lowest at a charge of −1, by 0.10 eV in PBEsol. Its other charges were started only there, and on another site its levels may differ.", "Only the nearest neighbours are listed, so longer bonds may be left out.", "The remaining notes are on the crystal's structure and ground state.", "The ground state's two gaps alone don't show whether spin–orbit coupling has inverted the bands.", "r²SCAN+rVV10 puts Cu's and Ag's filled d levels too high, so such a compound's gap is typically 0.6 to 1.1 eV too narrow, and can close."], "caution": "Some of these results are doubtful; see the notes after them.", "values": {"host_band_gap_eV": 0.8, "stable_charges": [0, -1], "transition_levels": [{"charges": "0/-1", "above_valence_band_eV": null, "below_conduction_band_eV": null}]}, "structure": {"cell": {"a": 8.29, "b": 8.259, "c": 6.937, "beta": 125.91}, "sites": [["Cu", "4b", 0, 0.2365, 0], ["Cd", "2a", 0.4921, 0, 0.4749], ["Ge", "2a", 0.978, 0, 0.4824], ["Te", "2a", 0.3632, 0, 0.7678], ["Se", "2a", 0.8868, 0, 0.7536], ["Se", "4b", 0.3545, 0.2704, 0.2157]], "relaxed_in": "r²SCAN+rVV10", "starting_structure": "a calculated one from the Open Quantum Materials Database"}, "ground_state": {"method": "r²SCAN+rVV10", "program": "our DFT code", "energy_above_hull_meV_per_atom": 17, "magnetic_order": "none"}, "notes_on_the_results": {"notes": ["VASP then ran HSE06 on two of the defect's structures and on the perfect cell, with the atoms held. Those are the states that were stable in r²SCAN or might become so, and the hybrid hasn't tested any other charge. The valence-band top is the perfect cell's highest level, moved by HSE06's own step from its k-point to the true top, and the gap of 0.8 eV is HSE06's by our DFT code. These values leave out spin–orbit coupling, which narrows the ground state's gap by 0.07 eV. The step from the perfect cell's highest filled level to the valence-band top is 0.15 eV, by two HSE06 runs in our DFT code on r²SCAN+rVV10's structures: the perfect supercell at its one k-point, and the crystal's own cell on a k-mesh. Having only one k-point shifts that level, usually downwards through the exact exchange, and counting the step from it cancels that error.", "A carrier is widely spread in the hybrid. In so small a cell its exchange with itself and the size correction then make its level too deep, so that isn't settled. In our tests such acceptors came out 0.15 to 0.35 eV deeper than measured.", "As the Fermi level rises through the gap, the defect's charge goes from 0 to −1. (0/−1) isn't settled, and came out 0.16 eV above the valence-band top and 0.64 eV below the conduction-band bottom. No positive state was found to be stable in the gap.", "Counting from the valence-band top, the study from r²SCAN+rVV10's energies, in the same gap, has (0/−1) shallow, about 0.041 eV from the valence-band top by a hydrogen-like model.", "At a charge of −1, it has 1 Ge at 1.84 Å, 2 Cu at 1.96 Å and 1 Cd at 2.21 Å, where Se had 2 Cu at 2.40 Å, 1 Ge at 2.40 Å and 1 Cd at 2.65 Å. At a charge of 0, with one unpaired electron and 50% of the atoms' spin on two Cu, one N and one Te, it has 1 Ge at 1.85 Å, 2 Cu at 1.95 Å and 1 Cd at 2.22 Å, where Se had 2 Cu at 2.40 Å, 1 Ge at 2.40 Å and 1 Cd at 2.65 Å.", "At a charge of 0 a carrier has a wide orbital, which in so small a cell gains up to 0.11 eV too much by exchange with itself, so it may be bound that much less."]}, "run_times": {"this_property": ["Our DFT code, r²SCAN single point, 2 runs (8 atoms): 12 s (60 k-points) and 26 s (200 k-points) on 4 vCPUs (AMD EPYC).", "Our DFT code, r²SCAN single point with band energies (8 atoms, 128 k-points, bands at 172 k-points): 19 s on 16 vCPUs (AMD EPYC).", "Our DFT code, r²SCAN single point with band energies (8 atoms, 128 k-points, bands at 15 k-points): 20 s on 4 vCPUs (AMD EPYC).", "Our DFT code, HSE06 single point with band energies, 2 runs (8 atoms, 75 k-points): 2.6 min (bands at 5 k-points) and 2.8 min (bands at 3 k-points) on 16 vCPUs (AMD EPYC).", "Our DFT code, HSE06 single point (8 atoms, 75 k-points): 73 s on 16 vCPUs (AMD EPYC).", "Our DFT code, r²SCAN single point with band energies (8 atoms, 100 k-points, bands at 4 k-points): 16 s on 4 vCPUs (AMD EPYC).", "Our DFT code, r²SCAN DFPT permittivity and Born charges with their ground state (8 atoms, 45 k-points): 3.2 min on 16 vCPUs (AMD EPYC).", "Our DFT code, r²SCAN DFPT Γ-point phonons with their ground state (8 atoms, 45 k-points): 16 min on 16 vCPUs (AMD EPYC).", "pydefect, finite-size charge corrections, 11 runs: 2 to 3 s each on 4 vCPUs (AMD EPYC), summing to 25 s.", "Our DFT code, HSE06 single point of the perfect supercell for the step to the valence-band top (48 atoms, 1 k-point): 53 s on 16 vCPUs (Intel Xeon).", "Our DFT code, HSE06 single point with band edges for the step to the valence-band top (8 atoms, 125 k-points): 2.9 min on 16 vCPUs (Intel Xeon).", "Its runs, timed or not, include those on the perfect crystal, and the semilocal search for the defect's structures."]}}